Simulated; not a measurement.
{"formula": "MgZr6Zn23", "space_group": "Fm-3m", "property": "optical response and colour of a metal", "method": {"name": "r²SCAN", "program": "dft", "known_error": "In our tests on 21 metals, its reflectance near 633 nm missed the measured one by 4 percentage points in the median, but by 19 to 28 in copper, TiN and AuAl₂, and in an earlier test by 38 in VN."}, "notes": ["The spectrum is that of independent particles, without local fields or spin–orbit coupling. The free electrons' damping isn't calculated, but taken as 0.1 eV. The transitions between bands are smeared by 0.1 eV, and their lifetimes, which would smooth peaks and dips, are left out.", "A reflectance is a flat surface's at normal incidence, and the colour is that of its mirror reflection in daylight. They and ε are means over polarisations. The film is free-standing and has that mean ε, and the sunlight is AM1.5G. The sphere is far smaller than the wavelength, and a value for a range is a mean over photon energy. The dip is the lowest clear local minimum from 390 to 750 nm, and its place is only rough.", "The lowest plasmon is taken as the first energy at which ε₁ rises through zero with an ε₂ under 2, or under 5 if that zero is sharp. The strongest peak of energy loss can lie far higher. Over 8 eV ε₁ often grazes zero, so the plasmon can be many eV wide, and another zero could have counted. Its energy hasn't been tested against measurement."], "values": {"unscreened_plasma_energy_of_free_electrons_eV": 2.45, "lowest_plasmon_eV": 14.45, "interband_onset_eV": null, "reflectance_percent": {"450 nm": 49, "550 nm": 52, "633 nm": 55, "650 nm": 55}, "permittivity_at_633_nm": {"ε1": 0.26, "ε2": 21}, "dip_in_reflectance": {"wavelength_nm": 490, "reflectance_percent": 45}, "interband_ε2": {"0.5 eV": 87, "0.75 eV": 45, "1 eV": 36, "1.25 eV": 30, "1.5 eV": 23, "2 eV": 21, "3 eV": 17, "5 eV": 11}, "colour_CIELAB": {"L*": 77, "a*": 3, "b*": 4, "C*": 4}, "sunlight_absorbed_by_an_opaque_piece_percent": 44, "daylight_through_a_10_nm_film_percent": 25, "absorption_of_a_small_sphere_in_water_um2_per_um3": {"400 to 700 nm": 13, "700 to 1350 nm": 5.1}, "mean_interband_ε2_from_800_to_2500_nm": 40}, "structure": {"cell": {"a": 12.373}, "sites": [["Mg", "4a", 0, 0, 0], ["Zr", "24e", 0.2765, 0, 0], ["Zn", "4b", 0.5, 0.5, 0.5], ["Zn", "24d", 0, 0.25, 0.25], ["Zn", "32f", 0.1318, 0.1318, 0.1318], ["Zn", "32f", 0.345, 0.345, 0.345]], "relaxed_in": "r²SCAN", "starting_structure": "a guess, made by putting other elements into another crystal's structure, and relaxing or resizing it with learned potentials"}, "ground_state": {"method": "r²SCAN", "program": "dft", "energy_above_hull_meV_per_atom": 0, "magnetic_order": "none"}, "notes_on_the_results": {"notes": ["The mean ε₁ first rises through zero at 0.94 eV, but with an ε₂ of 37 that is too damped to count as a plasmon. The lowest zero that is sharp, or has little loss, is the plasmon at 14.45 eV.", "The mean ε₂ of the transitions between bands is already over 1 at 0.3 eV, the lowest energy that is looked at, so no onset is given. A clear window, in which it stays under 1 just above the plasmon, is looked for only where the plasmon lies under 5 eV.", "The absorption of a small sphere of it in water has no strong, clear peak between 0.5 and 5 eV, but rises to 49 μm² per μm³ by 5 eV. The sphere's plasmon needs ε₁ near −3.5 and a small ε₂."]}, "run_times": {"this_property": ["r²SCAN single point with independent-particle optics (30 atoms, 5×5×5 k-mesh, 352 bands, k·p interpolation between the k-points): 1.9 min on 4 vCPUs (Intel Xeon)."]}}